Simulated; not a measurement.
{"formula": "Li8TaNb7O24", "space_group": "R3", "property": "point defect", "of": {"defect": "W on Ta's site"}, "method": {"name": "HSE06 supercell at one k-point, with the atoms relaxed from where r²SCAN left them after a search in PBEsol, and corrected for its size, with r²SCAN's changes of energy in a larger supercell of 160 atoms", "program": "VASP 6.6.1, with our DFT code for the band gap and the permittivities, and pydefect 0.10.1 for the correction", "known_error": "Twenty donors' levels were 0.13 eV from measured ones on average, but the eight deeper than 0.1 eV were 0.3 off and the worst 1.2; those tests had no larger supercell and no relaxation in the hybrid."}, "notes": ["Charges from +1 to −3 were calculated, in a supercell of 80 atoms whose images lie 10.3 Å apart. There, at one mean-value k-point, away from Γ, VASP relaxed 20 defect structures with PBEsol, and then, with r²SCAN, the best at each charge that the defect held. A relaxation stops, often at its first step in the second functional, once it is predicted to gain under 4 meV more in the first or 8 meV in the second, and that gain is counted. One that runs out of steps may have up to 50 meV left. The size correction (after Kumagai and Oba) uses a static permittivity of 25 to 40 by axis.", "Where W has a partly filled d or f shell, its levels are less sure, since its starting structures and spins are r²SCAN's, and a hybrid too can misplace such a shell.", "But for a few atoms, the crystal's cell is nearly 4 copies of a smaller one. The smaller cell's bands and phonon branches are folded into this one's zone, so a gap may be direct, or a state or mode lie at Γ, only by that folding.", "Each charge's spin was chosen in PBEsol, at a k-point that splits degenerate levels, so a higher one may be the true one. Only the nearest neighbours are listed, so longer bonds may be left out.", "The remaining notes are on the crystal's structure and ground state.", "In a wide-gap oxide of Ti, V, Nb, Ta, Mo or W, the gap in r²SCAN is typically 0 to 15% below the measured edge of absorption, by our tests."], "caution": "Some of these results are doubtful; see the notes after them.", "structure": {"cell": {"a": 10.274, "c": 13.874}, "sites": [["Li", "3a", 0, 0, 0], ["Li", "3a", 0, 0, 0.4978], ["Li", "9b", 0.0001, 0.4999, 0.4984], ["Li", "9b", 0.1666, 0.8326, 0.3323], ["Ta", "3a", 0, 0, 0.7836], ["Nb", "3a", 0, 0, 0.2802], ["Nb", "9b", 0.0021, 0.5017, 0.281], ["Nb", "9b", 0.1666, 0.8334, 0.1135], ["O", "9b", 0.0222, 0.1717, 0.2171], ["O", "9b", 0.022, 0.3508, 0.7168], ["O", "9b", 0.0225, 0.6721, 0.2174], ["O", "9b", 0.0237, 0.8515, 0.7173], ["O", "9b", 0.1494, 0.4777, 0.217], ["O", "9b", 0.1497, 0.6719, 0.7173], ["O", "9b", 0.1616, 0.0185, 0.8834], ["O", "9b", 0.1615, 0.1445, 0.3839]], "relaxed_in": "r²SCAN", "starting_structure": "an ordered model of a disordered alloy, made by putting other elements into a structure from the Materials Project or the Crystallography Open Database and relaxing it with the learned potential PET-OMat"}, "values": {"host_band_gap_eV": 5.13, "stable_charges": null, "transition_levels": [{"charges": "+1/0", "above_valence_band_eV": 4.17, "below_conduction_band_eV": 0.96}, {"charges": "0/-1", "above_valence_band_eV": 4.32, "below_conduction_band_eV": 0.81}, {"charges": "-1/-2", "above_valence_band_eV": null, "below_conduction_band_eV": null}], "capture_of_a_carrier": {"charge_before": 0, "captures": "hole", "zero_phonon_line_eV": 4.17, "relaxation_energy_eV": 1.01, "mean_phonon_energy_meV": 86, "huang_rhys_factor": 11.7, "classical_barrier_to_nonradiative_capture_eV": 2.47, "emission_peak_if_radiative_eV": 3.16, "emission_width_at_300_K_eV": 0.72}}, "ground_state": {"method": "r²SCAN", "program": "our DFT code", "energy_above_hull_meV_per_atom": 0, "magnetic_order": "none"}, "notes_on_the_results": {"notes": ["VASP then relaxed the perfect cell and four of the defect's structures in HSE06, on the same lattice. The perfect cell's atoms moved by up to 0.03 Å, which gained 0.15 eV, and the defect's structures were given the same moves beforehand. The valence-band top is the perfect cell's highest level, moved by r²SCAN's step from its k-point to the true top. The gap of 5.13 eV is HSE06's by our DFT code on r²SCAN's structure, plus the 0.09 eV by which relaxing widened it at the cell's k-point. These values leave out spin–orbit coupling, which narrows the ground state's gap by 0.05 eV.", "The study in r²SCAN has these doubts. At a charge of −2, but for the move of the conduction-band bottom to HSE06's, electrons are bound hardly more deeply than in the perfect crystal, if at all, and may lie on the host. So that charge isn't counted. Whether a charge more negative than −1 is stable isn't known, since that turns on an energy that this method can't give. The hybrid started only from its structures, so a level beside a charge of −2 isn't settled here either.", "With r²SCAN, VASP also relaxed the states that are stable or nearly so in a larger supercell, of 160 atoms whose images lie 12.7 Å apart, and corrected them likewise. That changed their energies by +0.02 eV at +1, +0.05 eV at 0, +0.05 eV at −1 and +0.01 eV at −2. HSE06 wasn't run in that cell, and its energies at those charges are given the same changes.", "As the Fermi level rises through the gap, the defect's charge seems to go from +1 to 0, then −1, then −2. (+1/0) lies 4.17 eV above the valence-band top and 0.96 eV below the conduction-band bottom. (0/−1) lies 4.32 eV above the valence-band top and 0.81 eV below the conduction-band bottom. (−1/−2) isn't settled, and came out 4.57 eV above the valence-band top and 0.55 eV below the conduction-band bottom.", "Counting from the valence-band top, the study from r²SCAN's energies, in HSE06's gap of 5.04 eV on r²SCAN's structure, has (+1/0) at 4.21 eV; (0/−1) at 4.31 eV; (−1/−2) at 4.80 eV. Not all of that study's levels are settled.", "At a charge of +1, it has 6 O at 1.81 to 2.05 Å, where Ta had 6 O at 1.89 to 2.09 Å. At a charge of 0, with one unpaired electron and 69% of the atoms' spin on one W, it has 6 O at 1.81 to 2.04 Å, where Ta had 6 O at 1.89 to 2.09 Å. At a charge of −1, with two unpaired electrons and 66% of the atoms' spin on one W, it has 6 O at 1.93 to 2.04 Å, where Ta had 6 O at 1.89 to 2.09 Å. At a charge of −2, with one unpaired electron and 59% of the atoms' spin on one W, it has 6 O at 1.93 to 2.05 Å, where Ta had 6 O at 1.89 to 2.09 Å.", "The defect's own relaxation in HSE06 gained 0.01 eV at +1, 0.09 eV at 0, 0.11 eV at −1 and 0.09 eV at −2. At a charge of −2 a carrier has a wide orbital, which in so small a cell gains up to 0.15 eV too much by exchange with itself, so it may be bound that much less.", "At a charge of 0 the defect can capture a hole from the valence-band top, which frees 4.17 eV. The atoms then move, by 2.0 amu^½ Å in mass-weighted distance, and give 1.01 eV to phonons, so the emission peaks at 3.16 eV. Of that relaxation, 0.37 eV is the correction for the cell's size, mostly for the ions' polarisation beyond it. The motion and its forces are only those within the cell. By the forces that set off that motion, the phonons' mean energy is 86 meV, and so the Huang–Rhys factor is 12. That makes the band 0.69 eV wide at half its height in the cold, and 0.72 eV at 300 K. The two states' parabolas cross 2.5 eV up, which is the classical barrier to capture without light. Any error in HSE06's gap passes into these energies. Stiff modes rule the phonons' mean energy, so the Huang–Rhys factor is a lower bound. In our one test, HSE06 put the emission of C in GaN 0.6 eV too low.", "The charge 0 is stable by only 0.08 eV, which is within this method's error, so it may not be stable at all. In such a compound of Nb and Ta, HSE06's gap may be too wide as well as too narrow, and the levels' depths err with it."]}, "run_times": {"this_property": ["Our DFT code, HSE06 single point with band energies (40 atoms, 3×3×3 k-mesh, bands at 6 k-points): 4.4 min on 16 vCPUs (AMD EPYC).", "Our DFT code, r²SCAN single point with band energies (40 atoms, 54 k-points, bands at 4 k-points): 17 s on 16 vCPUs (AMD EPYC).", "Our DFT code, r²SCAN DFPT Γ-point phonons, permittivity and Born charges with their ground state (40 atoms, 3×3×3 k-mesh, further k-points of its own for the field's response): 2.0 min on 16 vCPUs (AMD EPYC).", "pydefect, finite-size charge corrections, 29 runs: 1 to 3 s each on 4 vCPUs (AMD EPYC), summing to 67 s.", "Its runs, timed or not, include those on the perfect crystal, and the semilocal search for the defect's structures."]}}